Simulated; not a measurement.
{"formula": "Rb2NiWS4", "space_group": "Fddd", "property": "refractive index and optical absorption", "method": {"name": "r²SCAN+rVV10 by independent particles, moved to HSE06's gap, without excitons, local fields, phonons or spin–orbit coupling", "program": "dft", "known_error": "In our tests on 54 crystals with direct gaps over 1.2 eV, it missed the refractive index measured below the gap by 3% on average, while Abbe numbers were about a quarter too high, and absorption near the edge was often only half the measured."}, "notes": ["If p, d or f levels of W form a band edge, spin–orbit coupling mixes them, which can brighten a weak or forbidden transition, though not one that parity forbids.", "The onsets share the error of HSE06's gap. In our tests on eight compounds of Cr, Fe, Co or Ni without moments, HSE06's gap was always wider than the measured one, by 0.5 to 2.3 eV, about as much as it lay above plain r²SCAN's."], "caution": "Some of these results are doubtful; see the notes after them.", "structure": {"origin_choice": 2, "cell": {"a": 5.319, "b": 13.351, "c": 23.355}, "sites": [["Rb", "16g", 0.125, 0.125, 0.3016], ["Ni", "8a", 0.125, 0.125, 0.125], ["W", "8b", 0.125, 0.125, 0.625], ["S", "32h", 0.1246, 0.2784, 0.8214]], "relaxed_in": "r²SCAN+rVV10", "starting_structure": "a calculated one from the Alexandria database"}, "values": {"refractive_index_at_long_wavelengths": 2.41, "electronic_permittivity": 5.81, "refractive_index_at_589_nm": 3.01, "refractive_index_at_589_nm_by_polarisation": {"along a": 3.31, "along b": 3.04, "along c": 2.65}, "birefringence_at_long_wavelengths": 0.525, "birefringence_at_589_nm": 0.66, "abbe_number": null, "onset_of_direct_absorption_at_1_per_μm_eV": 2.09, "onset_above_band_gap_eV": 0.51, "onset_of_direct_absorption_at_10_per_μm_eV": 2.23, "direct_absorption_at_589_nm_per_μm": 1.4, "efficiency_of_an_ideal_solar_cell_0.5_μm_thick_by_direct_absorption_percent": 15.0}, "ground_state": {"method": "r²SCAN+rVV10", "program": "dft", "energy_above_hull_meV_per_atom": 0, "magnetic_order": "none"}, "notes_on_the_results": {"notes": ["Every transition is moved up by 0.90 eV, which makes the least direct gap 1.95 eV, as in HSE06. The band gap in HSE06 is 1.58 eV, and without phonons nothing is absorbed between the two.", "The transition across r²SCAN+rVV10's least direct gap, at Γ, is forbidden or nearly so: its Kane energy 2|p|²/m is under 0.01 eV. The first transition at that point whose mean Kane energy is 1 eV or more lies 1.58 eV higher.", "The polarisations' onsets lie close together: their spread, from where one reaches 1 per μm to where all do, is 0.04 eV.", "Up to 9 eV, the mean ε₂, smoothed by 0.1 eV, has peaks of 5.7 at 3.4 eV, 5.5 at 4.1 eV, 5.7 at 6.4 eV and 4.6 at 8.3 eV.", "Light of 589 nm lies above the direct gap, so the index there is the real part of a complex one, which we haven't tested and which can change fast with the wavelength. The mean index rises by 0.2160 from 656 to 486 nm, for an Abbe number of 9.4, which doesn't count, since the crystal absorbs at or near those wavelengths.", "Sunlight (AM1.5G) offers 26.2 mA/cm² above the band gap of 1.58 eV, of which a film 500 nm thick on a mirror, with no reflection at its front, absorbs 12.9 by direct transitions. With only the radiative loss of a perfect absorber with that gap, a film's efficiency would be 15.0%. With so indirect a gap a real film also absorbs with a phonon's help, as silicon does, and could be far more efficient.", "The remaining notes are on the crystal's structure and ground state.", "At its size, the gap in r²SCAN+rVV10 is typically 20 to 40% too narrow, by our tests, and can be under half the real one."]}, "run_times": {"this_property": ["HSE06 single point with band energies (16 atoms, 40 k-points, bands at 1 k-point): 33 s on 32 vCPUs (Intel Xeon).", "r²SCAN+rVV10 single point with independent-particle optics (16 atoms, 80 k-points, 40-point k-mesh for the optics, 169 bands, k·p interpolation between the k-points): 63 s on 4 vCPUs (AMD EPYC).", "r²SCAN+rVV10 single point with independent-particle optics (16 atoms, 80 k-points, 1 k-point for the optics, 45 empty bands): 44 s on 4 vCPUs (AMD EPYC).", "Together these used 25 vCPU-minutes."]}}